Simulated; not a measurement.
{"property": "core-level binding energies and their shifts (XPS)", "surface": "TiN(111), with a full layer of NH in the places of the next N", "species": "SiH2I2 (diiodosilane), after a reaction on the surface. It is split into SiH2 (bonded to the surface's N) and 2 × I (with no bond to the surface). Within the adsorbate 2 I–Si bonds opened.", "structure_from": "r²SCAN+rVV10 in our DFT code relaxed it, after a search with a learned potential. That search was for the whole adsorbate and met this product on the way, so other products may lie lower, and the barrier to it wasn't calculated. In that functional it lies at -0.99 eV from the clean slab and the free adsorbate.", "series": ["Core levels of the products of the adsorption of the disubstituted silanes, SiH2X2, on TiN(111), with a full layer of NH in the places of the next N, changing the group X", "Core levels of the products of the adsorption of SiH2I2 on NHx-ended nitrides, changing the nitride", "Core levels of the products of the adsorption of SiH2I2 on TiN(111), changing how the surface is ended"], "slab": "The slab was cut from the bulk crystal, with 7 atomic layers, of which 4 are Ti. The lowest 3 are held at the bulk's places. A held layer of O covers its back. Here its cell has 48 Ti, 48 N, 14 H, 12 O, Si and 2 I in all, on 0.93 nm², which makes 1.08 of the added species per nm². The full, ordered layer is an idealised ending.", "definition": "A binding energy is the energy that takes one electron out of that atom's core shell, with the other electrons relaxed and the nuclei held, as in the main line of an X-ray photoelectron spectrum (XPS). It counts from the Fermi level. For a shift from a gas, the clean face's work function is added. A shift is this line less the other, so that a positive one is a higher binding energy. Its initial-state part is the change in the depth of the shell's Kohn–Sham level without a hole, and its final-state part is the rest, which is negative where the hole is better screened. Satellites, multiplets and vibrations are left out.", "method": "Plane-wave PAW DFT in VASP 6.6.1, in r²SCAN, RPBE and PBEsol, all on that one structure, with a cutoff of 450 eV, real-space projectors, Gaussian smearing of 0.15 eV, a shifted 3×3 mesh, and the Coulomb kernel cut off across the vacuum. The PAW files are Ti_sv, N_GW, H, O, Si_GW and I. Each energy is the difference of two self-consistent total energies, with and without the hole (ΔSCF). The hole is spherical and has no spin, and the rest of the core is frozen. The runs have no spin. The electron goes to the Fermi level. Our own classical correction, for a charge and its mirror image with the calculated dipole, takes out the repulsion of the hole's periodic images. Charges are Bader's, from critic2, and count the hole's own. They're only a rough guide to a shift, since a hole makes its atom's basin swell, and the border between two atoms of one element moves easily. So a species' gain of Bader electrons overstates what the hole draws from the slab, most of all where its atom is bonded to the surface. A bond here is a distance within about 0.4 Å of the sum of two covalent radii. For H that is 0.3 Å, so a line's fragment may be named without an H that bridges to the surface.", "scale": "The calculation gives only differences, so each functional is made to match one measured line of each element, which no shift depends on: Si 2p3/2 at 107.1 eV in SiH4 gas (our estimate from the 107.3 eV that Ozaki et al., 2016 give for Si 2p, which we take for the doublet's centre); I 3d5/2 at 627.56 eV in HI gas (as given by Beach, 1985); N 1s at 405.52 eV in NH3 gas (as given by Jana and Herbert, 2023); Ti 2p3/2 at 453.8 eV from the Fermi level in titanium (as given by the X-Ray Data Booklet).", "known_errors": "Our lab check was on faces of metals, clean and with atoms or small molecules. r²SCAN missed 19 measured shifts of the substrate's own top atoms by 0.07 eV on average, or 20% of their mean size (RPBE by 0.06 eV and PBEsol by 0.06 eV), and by 0.1 at most, and had the right sign in 15 of the 15 of 0.2 eV or more. It missed 34 binding energies by 0.20 eV on average, or 0.05% (RPBE by 0.26 eV and PBEsol by 0.27 eV), and by 0.7 at most. In a change of those from one species or surface to another it missed by 0.29 eV, or 23% of the changes' mean size. That met our own marks. It had no case like this one, with such a species on this sort of substrate, so these values' errors may be larger. The scale of Ti is set in a metallic crystal, and carries over to other materials less well. On such scales r²SCAN's binding energies of gases were off from measurements by -0.1 to +0.1 eV for Sn, -1.2 to -0.3 eV for Ti, -1.1 to -0.3 eV for Cr, +0.3 to +0.4 eV for Fe and +0.2 to +0.9 eV for Co (at most 0.3%), and no other element was tested. A distance between such a line and another element's has that error too, and shifts between like compounds should be surer. On the molecules by which we chose the PAW files, r²SCAN's shifts differed on average from those of all-electron PySCF, whose whole core relaxes, by 0.18 eV for Si (7%; 6 molecules; 0.11 eV in the final-state part alone), 0.05 eV for I (1%; 3 molecules; 0.32 eV in the final-state part alone), 0.04 eV for N (1%; 8 molecules; 0.02 eV in the final-state part alone) and 0.09 eV for Ti (3%; 3 molecules; 0.10 eV in the final-state part alone). In tests on Al, Cu or Ru, a line moved by 0.02 eV on average and 0.07 at most with the holes twice as far apart, at the same coverage (6 holes, in PBEsol); by 0.01 eV on average and 0.02 at most with a finer k-mesh (6 holes, in PBEsol); by 0.04 eV on average and 0.14 at most with a cutoff of 600 eV and exact projectors (6 holes, in r²SCAN). At the top of a tall species the holes' distance moved one by 0.11 eV. No thicker slab of a metal was tested. No shift of a surface species from a free molecule was checked against measurements, and such a one also has the error of the face's vacuum level. The lines are for this coverage, and include the field of the species in the other cells. In three PBEsol tests outside metals, a quarter of the coverage moved a line by 0.14 to 0.37 eV, or 14 to 27% of the species' change to the vacuum level. A line also depends on its structure: bonds 0.02 Å shorter moved one molecule's Hf 4f by 0.22 eV.", "substrate": {"about": "Its own lines are of a hole in a supercell of 128 atoms of the bulk crystal, at the slab's calculated lattice. The scales' crystals have lattices of their own, so even a pure metal's line can differ a little from the one that sets its scale.", "binding_energy_eV": {"Ti 2p3/2": {"r²SCAN": 454.73, "RPBE": 454.75, "PBEsol": 454.76}, "N 1s": {"r²SCAN": 397.22, "RPBE": 397.22, "PBEsol": 397.43}}, "clean_face's_work_function_eV": {"r²SCAN": 2.43, "RPBE": 2.39, "PBEsol": 2.54}, "work_function_with_the_species_in_r²SCAN_eV": 6.1}, "lines": [{"line": "Si 2p3/2", "atom": "Si1", "which_is": "Si in SiH2, bonded to 2 H, and to 2 N of the surface", "atoms_like_it_with_itself": 1, "bond_lengths_ang": {"H": [1.47, 1.48], "surface N": [1.79, 1.79]}, "height_over_the_clean_face's_outermost_heavy_atom_ang": 1.4, "binding_energy_eV": {"r²SCAN": 100.89, "RPBE": 100.81, "PBEsol": 100.79}, "shifts": [{"from": "free SiH2I2's Si bonded to 2 H and 2 I", "eV": {"r²SCAN": -4.7, "RPBE": -4.65, "PBEsol": -4.64}, "initial-state_part_in_r²SCAN_eV": -2.97, "final-state_part_in_r²SCAN_eV": -1.73}], "in_r²SCAN": {"bader_charge_without_and_with_the_hole_e": [2.8, 2.27], "species'_gain_of_bader_electrons_with_the_hole": 0.88, "correction_for_the_hole's_images_already_included_eV": -0.02}}, {"line": "I 3d5/2", "atom": "I2", "which_is": "I (which has no bond to the surface)", "atoms_like_it_with_itself": 2, "hydrogen_bonds": ["accepted from N, 2.45 Å from the H", "accepted from N, 2.66 Å from the H", "accepted from N, 2.36 Å from the H"], "height_over_the_clean_face's_outermost_heavy_atom_ang": 3.0, "doubt": "The hole draws much of an electron from the slab, although its species has no bond to the surface. That state may be weak in a spectrum, whose main line would then lie higher.", "binding_energy_eV": {"r²SCAN": 617.73, "RPBE": 617.83, "PBEsol": 617.9}, "shifts": [{"from": "free SiH2I2's I bonded to Si", "eV": {"r²SCAN": -6.47, "RPBE": -6.37, "PBEsol": -6.21}, "initial-state_part_in_r²SCAN_eV": -4.29, "final-state_part_in_r²SCAN_eV": -2.18}], "in_r²SCAN": {"bader_charge_without_and_with_the_hole_e": [-0.57, 0.06], "species'_gain_of_bader_electrons_with_the_hole": 0.5, "correction_for_the_hole's_images_already_included_eV": -0.12}}, {"line": "N 1s", "atom": "N3", "which_is": "surface N bonded to H and 3 Ti, and to Si of the species", "atoms_like_it_with_itself": 2, "bond_lengths_ang": {"H": [1.06], "Ti": [2.13, 2.17, 2.34], "species Si": [1.79]}, "hydrogen_bonds": ["donated to I, 2.45 Å from the H"], "height_over_the_clean_face's_outermost_heavy_atom_ang": 0.2, "binding_energy_eV": {"r²SCAN": 397.36, "RPBE": 397.3, "PBEsol": 397.45}, "shifts": [{"from": "the substrate's own line", "eV": {"r²SCAN": 0.14, "RPBE": 0.08, "PBEsol": 0.02}, "initial-state_part_in_r²SCAN_eV": -0.59, "final-state_part_in_r²SCAN_eV": 0.73}], "in_r²SCAN": {"bader_charge_without_and_with_the_hole_e": [-1.83, -1.54], "correction_for_the_hole's_images_already_included_eV": -0.01}}], "agreement_of_the_functionals": {"shifts_whose_sign_they_agree_on": 2, "shifts_whose_sign_they_disagree_on": 0, "other_shifts_within_0.1_eV_of_zero_in_one_or_more": 1, "their_mean_span": "0.15 eV, or 4% of the shifts' mean size"}, "clean_face's_top_atoms'_binding_energies_in_r²SCAN_eV": ["N bonded to H and 3 Ti, 0.0 Å deep: 396.56", "N bonded to 6 Ti, 2.3 Å deep: 397.12"], "structure": {"about": "In Å, with z along the outward normal. The atoms with lines are numbered, and the rest of the species and the slab's nearest atoms follow.", "cell_ang": [[10.347, 0.0, 0.0], [-5.174, 8.961, 0.0], [0.0, 0.0, 23.0]], "atoms": ["Si1 0.00 0.00 0.00", "I2 2.44 2.31 1.63", "N3 1.16 0.71 -1.16", "H -0.60 1.04 0.84", "H 0.60 -1.04 0.86", "I -3.22 -0.96 1.63", "H 1.71 1.28 -0.47", "N -1.19 -0.65 -1.17", "H 1.30 -2.26 -0.39", "H -1.34 2.32 -0.40", "Ti 2.13 -0.69 -2.45", "Ti -0.50 0.88 -2.55", "H -1.96 -0.84 -0.47", "Ti 2.13 2.36 -2.52", "H 3.68 2.35 -0.38", "H -3.87 -2.02 -0.37", "N 1.27 -2.19 -1.41", "H 1.37 3.68 -0.38", "H -3.88 0.66 -0.38", "N -1.34 2.34 -1.42", "N 0.39 -0.67 -3.68", "N 3.84 -0.66 -1.37", "N 0.39 2.32 -3.70", "N 2.97 0.82 -3.68", "N 1.25 3.80 -1.40", "N 3.82 2.32 -1.42", "H 3.88 -0.62 -0.35", "Ti -0.46 -2.19 -2.45", "N -3.91 -2.15 -1.42", "H -1.40 -3.67 -0.35"]}, "run_times": ["the ground state of a slab in VASP, in PBEsol and then RPBE and then r²SCAN (125 atoms): 3,865 s on 16 vCPUs (AMD EPYC).", "a core hole of a slab in VASP, in PBEsol and then RPBE and then r²SCAN, 3 runs (125 atoms): 3,551 to 4,551 s each on 16 vCPUs (AMD EPYC)."]}